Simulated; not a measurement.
{"formula": "Ca3RhIn3Sn2", "space_group": "P-62m", "property": "band gap", "method": {"name": "HSE06, without phonons or spin–orbit coupling", "program": "dft", "known_error": "In our tests HSE06 closed several narrow gaps, of up to 0.3 eV, and an optical one of 0.75 eV. A zero can also be false where the real crystal has a lower symmetry."}, "values": {"band_gap_eV": 0.0, "band_gap_with_spin_orbit_eV": null}, "structure": {"cell": {"a": 7.595, "c": 4.517}, "sites": [["Ca", "3f", 0.4003, 0, 0], ["Rh", "1a", 0, 0, 0], ["In", "3g", 0.7677, 0, 0.5], ["Sn", "2d", "1/3", "2/3", 0.5]], "relaxed_in": "r²SCAN", "starting_structure": "a calculated one from the Alexandria database"}, "ground_state": {"method": "r²SCAN", "program": "dft", "energy_above_hull_meV_per_atom": 30, "band_gap_eV": 0.0, "band_gap_with_spin_orbit_eV": 0.0, "magnetic_order": "none"}, "notes_on_the_results": {"notes": ["HSE06 with spin–orbit coupling wasn't run, since so plain a metal would have no gap with it either."]}, "run_times": {"this_property": ["HSE06 single point with band energies (9 atoms, 96 k-points, bands at 7 k-points): 67 s on 16 vCPUs (AMD EPYC)."]}}